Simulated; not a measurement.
{"formula": "NbMoZn4", "space_group": "F-43m", "property": "orbital make-up of the electronic states", "method": {"name": "r²SCAN, with Löwdin's projections of the states", "program": "our DFT code", "known_error": "In our tests on 61 crystals, our DFT code and VASP agreed within 0.05 eV on a centre and 1 point on a share nine times in ten, but another choice of orbitals often changes a share by 10 to 60% of itself, and typically moves a centre by 0.1 eV, or by 0.3 for an early metal's d and 0.7 for a metal's p."}, "notes": ["Our DFT code projects the states on free atoms' orbitals, made orthogonal by Löwdin's method, and our own script averages over energy, so counts and shares are approximate.", "A shell's centre is the mean energy of the middle 80% of its filled states, over all its element's atoms, and its marks are the means around their 10% and 90% points. Its count includes its share of the bonds, so a formally empty shell has one too.", "In our tests against measurement (in arXiv:1505.05245 and arXiv:2007.11150), r²SCAN put the d states of Zn and Cd 1.6 to 3.2 eV too high.", "Energies are from the Fermi level, and states are counted down to −17 eV. A shell may have gaps between its marks, so its centre is a mean and needn't be a level. Weight in a distant band can pull a mark far out, and the centre too.", "Densities of states are of both spins, and are converged to about 5%, except beside narrow peaks and in dips. Those at the Fermi level are averaged over about 0.1 eV, so beside a steep edge they take in its tail."], "caution": "Some of these results are doubtful; see the notes after them.", "structure": {"cell": {"a": 6.98}, "sites": [["Nb", "4a", 0, 0, 0], ["Mo", "4c", 0.25, 0.25, 0.25], ["Zn", "16e", 0.6246, 0.6246, 0.6246]], "relaxed_in": "r²SCAN", "starting_structure": "a calculated one from the Alexandria database"}, "values": {"filled_shells": {"Nb 4d": {"electrons_per_atom": 4.7, "centre_eV": -1.95, "lower_mark_eV": -5.7, "upper_mark_eV": -0.8}, "Mo 4d": {"electrons_per_atom": 5.8, "centre_eV": -1.71, "lower_mark_eV": -4.7, "upper_mark_eV": -0.6}, "Zn 3d": {"electrons_per_atom": 9.9, "centre_eV": -7.6, "lower_mark_eV": -8.4, "upper_mark_eV": -7.0}}, "states_at_the_fermi_level_per_eV_per_atom": 0.43, "mean_states_per_eV_per_atom_in_ranges_from_the_fermi_level": {"−1.5 to 0 eV": 0.74, "−0.3 to 0 eV": 0.38, "0 to 0.3 eV": 0.4, "0 to 1.5 eV": 0.35}, "shares_at_the_fermi_level_percent": {"Mo 4d": 33, "Nb 4d": 22, "Zn 3d": 3, "the rest": 42}, "states_at_the_fermi_level_per_eV_per_atom_of_its_element": {"Nb 4d": 0.58, "Mo 4d": 0.86, "Zn 3d": 0.018}}, "ground_state": {"method": "r²SCAN", "program": "our DFT code", "energy_above_hull_meV_per_atom": 0, "magnetic_order": "none"}, "notes_on_the_results": {"notes": ["Within 1.5 eV of the Fermi level the density of states, per eV and atom and averaged over about 0.1 eV, is highest (1.55) at −1.05 eV. It stays above half of that from −1.63 to −0.88 eV, which reaches beyond those 1.5 eV. Within 1.5 eV of the Fermi level it is lowest (0.15) at +0.50 eV.", "The rest of the states lies in shells that aren't named, such as most elements' outer s, or in no orbital, as between the atoms. At the Fermi level it is so large that the named shells are a poor description. Most metals' empty p shells aren't projected on, so their neighbours' counts and shares take in part of that weight."]}, "run_times": {"this_property": ["Our DFT code, r²SCAN single point with density of states (6 atoms, 9×9×9 k-mesh, 16×16×16 k-mesh for the density of states): 19 s on 4 vCPUs (AMD EPYC)."]}}